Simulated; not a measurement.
{"formula": "Y6C2SeS3", "space_group": "C2/m", "property": "plasma frequency and Fermi velocity", "method": {"name": "r²SCAN", "program": "The DFT code and BoltzTraP2 26.3.1", "known_error": "In our tests on 28 metals, its plasma frequencies missed the measured ones by 13% in the median and were mostly too high, most of all in the magnets Fe and FeSn, at 1.7 and 2.6 times the measured."}, "notes": ["BoltzTraP2 interpolated the bands from 614 irreducible k-points. The sums over the Fermi surface are at 300 K, without spin–orbit coupling. The plasma frequency is Drude's, unscreened. All electrons are taken to have one mean free path λ, which isn't calculated. Correlations that make electrons heavier are left out."], "structure": {"cell": {"a": 16.786, "b": 3.795, "c": 7.84, "beta": 103.42}, "sites": [["Y", "4i", 0.1732, 0, 0.124], ["Y", "4i", 0.1759, 0, 0.5645], ["Y", "4i", 0.4822, 0, 0.729], ["C", "4i", 0.3313, 0, 0.6642], ["Se", "2a", 0, 0, 0], ["S", "2c", 0, 0, 0.5], ["S", "4i", 0.3384, 0, 0.165]], "relaxed_in": "r²SCAN", "starting_structure": "a calculated one from the Alexandria database"}, "values": {"plasma_frequency_eV": 3.37, "rms_fermi_velocity_1e5_m_per_s": 5.74, "resistivity_times_mean_free_path_1e-16_ohm_m2": 25.9, "lowest_plasma_frequency_eV": 2.89, "highest_plasma_frequency_eV": 3.74, "resistivity_times_mean_free_path_along_best_axis_1e-16_ohm_m2": 21.1, "resistivity_times_mean_free_path_along_worst_axis_1e-16_ohm_m2": 34.6}, "ground_state": {"method": "r²SCAN", "program": "dft", "energy_above_hull_meV_per_atom": 25, "magnetic_order": "none"}, "notes_on_the_results": {"notes": ["The plasma frequency is 3.74 eV along b, 3.44 at 7° from the normal to the bc plane and 2.89 at 7° from c, with a root mean square of 3.37. On their own k-mesh, these sums have 0.27 states per eV and atom at the Fermi level.", "The resistivity times λ is 21.1 × 10⁻¹⁶ Ω m² along b, 25.2 at 5° from a and 34.6 at 5° from the normal to the ab plane, with a harmonic mean of 25.9."]}, "run_times": {"this_property": ["r²SCAN single point with band energies, 5 runs (12 atoms, 192 k-points): from 10 s (bands at 82 k-points) to 20 s (bands at 614 k-points) on 16 vCPUs (AMD EPYC), summing to 80 s.", "BoltzTraP2, band interpolation and Boltzmann transport, 3 runs (12 atoms, 2 bands): from 2 s (82 irreducible k-points) to 3 s (614 irreducible k-points) on 4 vCPUs (AMD EPYC), summing to 7 s.", "Together these used 22 vCPU-minutes."]}}